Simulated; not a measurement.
{"series": "O on the dangling bonds in a stack of Si₂N₂O on Si(001)", "what_changes": "the site", "about": "These values are gathered from the members' own records, and the series may have further members that aren't given here. A pair of members is compared in the methods that have both. The methods disagree on it if two put it in opposite orders, each by more than any stated margin, and it's otherwise too close to tell if one is within that margin. Signs are counted likewise. A percentage is null where the mean size is within the margin. Agreement between methods doesn't show that they're right.", "quantities": [{"quantity": "the binding energy against the free atoms or radicals, in eV, with the Fermi level at mid-gap in Si", "methods_and_checks": ["Plane-wave PAW DFT, with waves that fade out about a cutoff of 510 eV and end at 561, the one k-point (¼, ¼, ¼) and 0.01 eV of Gaussian smearing. The meta-GGA r²SCAN and the screened hybrid HSE06 each relaxed all the atoms, at a fixed lattice. The learned potential PET-MAD proposed the forms. Each defect is in its lowest held charge, and a group such as OH is whole unless a note says otherwise. A layer's band edges are calculated apart, in the same functional on a k-mesh, and lined up by the potential at its inner atoms. They are the bulk material's, and lack a thin layer's confinement, though a monolayer's are those of the lone sheet. A crystal's have r²SCAN's shift from spin–orbit coupling, which nothing else has, and a glass's lie in the tails of its bands. Against 10 measured activation energies of H₂'s reaction with dangling bonds and of the H's loss, with zero-point terms, HSE06 was 0.35 eV off on average (16% of their size). That missed our marks, but beat predicting no change between like cases. The others' mean misses were: HISS 0.36 eV (17%), r²SCAN 0.39 eV (18%). At the Si and Ge of a channel, its barriers counted from H₂ in the gas were on average 0.33 eV too low (21%), and its energies to free an H atom 0.48 eV too high (18%). Some of the measured barriers count from H₂ dissolved in the oxide, which could move that first error by 0.1 eV (6%) either way. Those are all in Si, SiGe, SiC or SiO₂, and no other material's, passivant's or step's energy was checked. r²SCAN's anharmonic X–H stretches were on average 2.6% from 12 measured ones, some of them on free surfaces. That failed our check, as it did no better between like cases than predicting no change. Against 10 measured levels of dangling bonds at Si and SiC under SiO₂, HSE06 was 0.58 eV off on average (28% of the gap). That failed our check, as it did no better between like cases than predicting no change. On Si its +1/0 levels were on average 0.31 eV too low (28%), and its 0/−1 levels 0.13 eV too high (12%). On SiC those of a C adatom over a second-layer C, which may not be the measured centre, were 2.01 eV too high (62%). Against 46 measured levels of main-group defects in bulk crystals, placed in the middle of such stacks' channels, HSE06 gave a value for 43, and was 0.13 eV off on average (7% of the gap). That missed our marks, but beat predicting no change between like cases. Against 24 measured levels of transition metals placed likewise, HSE06 was 0.18 eV off on average (13% of the gap). That passed our check. Against 9 measured levels in insulators, which are less surely assigned, HSE06 gave a value for 7, and was 0.54 eV off on average (8% of the insulator's calculated gap), mostly too low. That missed our marks, but beat predicting no change between like cases. Against 36 measured valence offsets at insulators, HSE06 was 0.73 eV off on average (36% of their size), mostly too low. That missed our marks, but beat predicting no change between like cases. HSE06's isotropic hyperfine couplings were a median of 22% from 9 measured ones. That missed our marks, but beat predicting no change between like cases."], "members": [{"member": "a dangling bond on Si, backed by three Si, at H120, 1.0 Å into the Si from interface 2, Si(001) under Si₂N₂O", "note": "At mid-gap HSE06 has the charge 0 when bare, and −1 with the passivant. The stack was built round an H atom at this site, so a larger passivant may have less room than one that was there as the insulator grew. In HSE06 the passivant isn't only a cap, as it also bonds to other atoms: in charge −1, Si208. Such a charge's energies aren't those of one bond.", "HSE06": 6.35, "HISS": 6.31, "r²SCAN": 6.73}, {"member": "a dangling bond on Si, backed by two N and one O, at H176, 3.4 Å into the amorphous Si₂N₂O from interface 2, Si(001) under Si₂N₂O", "note": "At mid-gap HSE06 has the charge +1 when bare, and −1 with the passivant. The stack was built round an H atom at this site, so a larger passivant may have less room than one that was there as the insulator grew. In HSE06 the passivant isn't only a cap, as it also bonds to other atoms: in charge −1, Si193. Such a charge's energies aren't those of one bond.", "HSE06": 5.65, "HISS": 5.66, "r²SCAN": 6.26}], "agreement": {"margin": 0.05, "all methods": {"on_each_member's_sign": {"agree": 2, "disagree": 0}, "on_each_pair's_order": {"agree": 1, "disagree": 0}}, "HISS against HSE06": {"on_each_member's_sign": {"agree": 2, "disagree": 0}, "on_each_pair's_order": {"agree": 1, "disagree": 0}, "mean_difference": -0.015, "mean_absolute_difference_as_percent_of_the_mean_size": 0.4, "mean_absolute_difference_in_changes_between_members_as_percent_of_their_mean_size": 7.1}, "r²SCAN against HSE06": {"on_each_member's_sign": {"agree": 2, "disagree": 0}, "on_each_pair's_order": {"agree": 1, "disagree": 0}, "mean_difference": 0.495, "mean_absolute_difference_as_percent_of_the_mean_size": 8.3, "mean_absolute_difference_in_changes_between_members_as_percent_of_their_mean_size": 32.9}}}, {"quantity": "the energy that passivation takes up, in eV, with atoms exchanged with their elements and the Fermi level at mid-gap in Si", "methods_and_checks": ["Plane-wave PAW DFT, with waves that fade out about a cutoff of 510 eV and end at 561, the one k-point (¼, ¼, ¼) and 0.01 eV of Gaussian smearing. The meta-GGA r²SCAN and the screened hybrid HSE06 each relaxed all the atoms, at a fixed lattice. The learned potential PET-MAD proposed the forms. Each defect is in its lowest held charge, and a group such as OH is whole unless a note says otherwise. A layer's band edges are calculated apart, in the same functional on a k-mesh, and lined up by the potential at its inner atoms. They are the bulk material's, and lack a thin layer's confinement, though a monolayer's are those of the lone sheet. A crystal's have r²SCAN's shift from spin–orbit coupling, which nothing else has, and a glass's lie in the tails of its bands. Against 10 measured activation energies of H₂'s reaction with dangling bonds and of the H's loss, with zero-point terms, HSE06 was 0.35 eV off on average (16% of their size). That missed our marks, but beat predicting no change between like cases. The others' mean misses were: HISS 0.36 eV (17%), r²SCAN 0.39 eV (18%). At the Si and Ge of a channel, its barriers counted from H₂ in the gas were on average 0.33 eV too low (21%), and its energies to free an H atom 0.48 eV too high (18%). Some of the measured barriers count from H₂ dissolved in the oxide, which could move that first error by 0.1 eV (6%) either way. Those are all in Si, SiGe, SiC or SiO₂, and no other material's, passivant's or step's energy was checked. r²SCAN's anharmonic X–H stretches were on average 2.6% from 12 measured ones, some of them on free surfaces. That failed our check, as it did no better between like cases than predicting no change. Against 10 measured levels of dangling bonds at Si and SiC under SiO₂, HSE06 was 0.58 eV off on average (28% of the gap). That failed our check, as it did no better between like cases than predicting no change. On Si its +1/0 levels were on average 0.31 eV too low (28%), and its 0/−1 levels 0.13 eV too high (12%). On SiC those of a C adatom over a second-layer C, which may not be the measured centre, were 2.01 eV too high (62%). Against 46 measured levels of main-group defects in bulk crystals, placed in the middle of such stacks' channels, HSE06 gave a value for 43, and was 0.13 eV off on average (7% of the gap). That missed our marks, but beat predicting no change between like cases. Against 24 measured levels of transition metals placed likewise, HSE06 was 0.18 eV off on average (13% of the gap). That passed our check. Against 9 measured levels in insulators, which are less surely assigned, HSE06 gave a value for 7, and was 0.54 eV off on average (8% of the insulator's calculated gap), mostly too low. That missed our marks, but beat predicting no change between like cases. Against 36 measured valence offsets at insulators, HSE06 was 0.73 eV off on average (36% of their size), mostly too low. That missed our marks, but beat predicting no change between like cases. HSE06's isotropic hyperfine couplings were a median of 22% from 9 measured ones. That missed our marks, but beat predicting no change between like cases."], "members": [{"member": "a dangling bond on Si, backed by three Si, at H120, 1.0 Å into the Si from interface 2, Si(001) under Si₂N₂O", "note": "At mid-gap HSE06 has the charge 0 when bare, and −1 with the passivant. The stack was built round an H atom at this site, so a larger passivant may have less room than one that was there as the insulator grew. In HSE06 the passivant isn't only a cap, as it also bonds to other atoms: in charge −1, Si208. Such a charge's energies aren't those of one bond.", "HSE06": -3.63, "HISS": -3.78, "r²SCAN": -3.9}, {"member": "a dangling bond on Si, backed by two N and one O, at H176, 3.4 Å into the amorphous Si₂N₂O from interface 2, Si(001) under Si₂N₂O", "note": "At mid-gap HSE06 has the charge +1 when bare, and −1 with the passivant. The stack was built round an H atom at this site, so a larger passivant may have less room than one that was there as the insulator grew. In HSE06 the passivant isn't only a cap, as it also bonds to other atoms: in charge −1, Si193. Such a charge's energies aren't those of one bond.", "HSE06": -2.93, "HISS": -3.13, "r²SCAN": -3.43}], "agreement": {"margin": 0.05, "all methods": {"on_each_member's_sign": {"agree": 2, "disagree": 0}, "on_each_pair's_order": {"agree": 1, "disagree": 0}}, "HISS against HSE06": {"on_each_member's_sign": {"agree": 2, "disagree": 0}, "on_each_pair's_order": {"agree": 1, "disagree": 0}, "mean_difference": -0.175, "mean_absolute_difference_as_percent_of_the_mean_size": 5.3, "mean_absolute_difference_in_changes_between_members_as_percent_of_their_mean_size": 7.1}, "r²SCAN against HSE06": {"on_each_member's_sign": {"agree": 2, "disagree": 0}, "on_each_pair's_order": {"agree": 1, "disagree": 0}, "mean_difference": -0.385, "mean_absolute_difference_as_percent_of_the_mean_size": 11.7, "mean_absolute_difference_in_changes_between_members_as_percent_of_their_mean_size": 32.9}}}]}